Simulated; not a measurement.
{"material": "amorphous Al₀.₈Mg₀.₂O₁.₄ on 4H-SiC", "family": "amorphous insulators on GaN and silicon carbide", "design": {"channel": "4H-SiC", "host": "Al", "guest": "Mg", "share": 0.2, "nitrogen": 0}, "what": "one periodic stack of amorphous Al₀.₈Mg₀.₂O₁.₄ and 4H-SiC(0001), with two interfaces", "formula": "Al40Mg10C120H24O82Si120", "method": "Quenched from the melt with the learned potential PET-MAD, and partly relaxed in r²SCAN with the channel's inner planes held. The barriers use this stack's line-up, HSE06 edges for the channel, and dielectric-dependent PBE0 edges for the vibrating glass. The channel is two mirrored halves, whose backs are capped with hydrogen and face each other across a gap.", "check_against_measurements": {"summary": "Barriers for holes were compared with 18 photoemission values from three groups, mostly of simple oxides on GaN. A change of insulator within one group's values was 0.63 eV off, against 1.03 eV for predicting no change, but among the metal oxides alone it was hardly better than predicting no change. Barriers for electrons failed the same check (1.6 eV off, no better than no change), and oxynitrides, the interface's own dipole and the other properties are unchecked.", "properties": {"barrier for holes": {"bar": "missed, with an error in a change of 0.63 eV, where 0.5 was allowed and predicting no change gives 1.03", "least_change_taken_as_resolved": "0.65 eV"}}, "failed": {"barrier for electrons": "an error in a change of 1.63 eV, against a bar of 0.50 and 1.60 for predicting no change"}}, "known_limit": "Against 12 measured cases on GaN and SiC, ten of this method's conduction edges were within about 0.8 eV, as often high as low. MgO's was about 3 eV too low, and that of an oxide of Al and Ti 1.5 eV too high. So a change in the barrier for electrons between insulators was no better than predicting none.", "caveats": ["By our own rule, a cell is partly crystallised if its cations' strongest Bragg peak is over half a perfect crystal's. Glassy ones have 0.15 to 0.4 of it, and some lie between.", "The hybrid's gaps of these glasses can miss those of real films by about 2 eV either way. Silica's is 9.9 eV against a measured 8.9 (Afanas'ev and Stesmans, 2000), and MgO's barriers on GaN are 2.3 eV for holes and 0.1 for electrons, against a measured 1.2 and 2.8 (Supardan and colleagues, 2019)."], "against_photoemission": "This very pair wasn't compared. In the check's Al₂O₃ on 4H-SiC, the insulator's conduction edge over the channel's valence edge is 0.82 eV below one group's measured value, and the barrier for holes is 0.71 eV above one group's measured value. This design may miss by another amount.", "quench_ps": 13.8, "partly_crystallised": false, "strongest_bragg_peak_of_the_cations": 0.205, "barriers_ev": {"electrons": 0.561, "holes": 3.284}, "r2scan_gap_at_one_k_point_ev": 1.997, "largest_force_left_ev_angstrom": 0.05, "structure_from_learned_potential": {"lattice_angstrom": [[9.228, 5.328, 0.0], [-9.228, 5.328, 0.0], [0.0, 0.0, 47.038]], "sites_fractional": [["Si", 0.9968, 0.5021, 0.5835], ["Si", 0.1713, 0.8374, 0.584], ["Si", 0.0047, 0.0105, 0.583], ["Si", 0.1712, 0.3415, 0.58], ["Si", 0.3352, 0.6682, 0.584], ["Si", 0.334, 0.1692, 0.5836], ["Si", 0.5026, 0.5058, 0.5812], ["Si", 0.6745, 0.8389, 0.5821], ["Si", 0.5053, 0.0092, 0.5825], ["Si", 0.6685, 0.3378, 0.5817], ["Si", 0.8341, 0.6684, 0.5824], ["Si", 0.8376, 0.1702, 0.5807], ["C", 0.168, 0.669, 0.5707], ["C", 0.3365, 0.0049, 0.5697], ["C", 0.1715, 0.1714, 0.569], ["C", 0.338, 0.5067, 0.568], ["C", 0.5036, 0.839, 0.571], ["C", 0.4997, 0.3353, 0.5699], ["C", 0.6694, 0.6706, 0.5686], ["C", 0.8378, 0.0043, 0.5682], ["C", 0.6702, 0.1719, 0.5687], ["C", 0.833, 0.5032, 0.5684], ["C", 0.003, 0.8387, 0.5712], ["C", 0.0018, 0.3381, 0.5688], ["Si", 0.1668, 0.6669, 0.5299], ["Si", 0.3337, 0.0008, 0.5293], ["Si", 0.1677, 0.1669, 0.5289], ["Si", 0.3342, 0.5016, 0.5285], ["Si", 0.5003, 0.8342, 0.5297], ["Si", 0.4994, 0.3332, 0.5291], ["Si", 0.6671, 0.6673, 0.5287], ["Si", 0.8342, 0.0004, 0.5286], ["Si", 0.6671, 0.1674, 0.5287], ["Si", 0.8333, 0.5005, 0.5288], ["Si", 0.0005, 0.8342, 0.5298], ["Si", 0.0001, 0.3345, 0.5288], ["C", 0.1667, 0.5, 0.5158], ["C", 0.3333, 0.8333, 0.5158], ["C", 0.1667, 1.0, 0.5158], ["C", 0.3333, 0.3333, 0.5158], ["C", 0.5, 0.6667, 0.5158], ["C", 0.5, 0.1667, 0.5158], ["C", 0.6667, 0.5, 0.5158], ["C", 0.8333, 0.8333, 0.5158], ["C", 0.6667, 1.0, 0.5158], ["C", 0.8333, 0.3333, 0.5158], ["C", 0.0, 0.6667, 0.5158], ["C", 0.0, 0.1667, 0.5158], ["Si", 0.1667, 0.5, 0.4755], ["Si", 0.3333, 0.8333, 0.4755], ["Si", 0.1667, 1.0, 0.4755], ["Si", 0.3333, 0.3333, 0.4755], ["Si", 0.5, 0.6667, 0.4755], ["Si", 0.5, 0.1667, 0.4755], ["Si", 0.6667, 0.5, 0.4755], ["Si", 0.8333, 0.8333, 0.4755], ["Si", 0.6667, 1.0, 0.4755], ["Si", 0.8333, 0.3333, 0.4755], ["Si", 0.0, 0.6667, 0.4755], ["Si", 0.0, 0.1667, 0.4755], ["C", 0.1667, 0.6667, 0.4621], ["C", 0.3333, 0.0, 0.4621], ["C", 0.1667, 0.1667, 0.4621], ["C", 0.3333, 0.5, 0.4621], ["C", 0.5, 0.8333, 0.4621], ["C", 0.5, 0.3333, 0.4621], ["C", 0.6667, 0.6667, 0.4621], ["C", 0.8333, 0.0, 0.4621], ["C", 0.6667, 0.1667, 0.4621], ["C", 0.8333, 0.5, 0.4621], ["C", 0.0, 0.8333, 0.4621], ["C", 0.0, 0.3333, 0.4621], ["Si", 0.1667, 0.6667, 0.422], ["Si", 0.3333, 0.0, 0.422], ["Si", 0.1667, 0.1667, 0.422], ["Si", 0.3333, 0.5, 0.422], ["Si", 0.5, 0.8333, 0.422], ["Si", 0.5, 0.3333, 0.422], ["Si", 0.6667, 0.6667, 0.422], ["Si", 0.8333, 0.0, 0.422], ["Si", 0.6667, 0.1667, 0.422], ["Si", 0.8333, 0.5, 0.422], ["Si", 0.0, 0.8333, 0.422], ["Si", 0.0, 0.3333, 0.422], ["C", 1.0, 0.5, 0.4087], ["C", 0.1667, 0.8333, 0.4087], ["C", 0.0, 0.0, 0.4087], ["C", 0.1667, 0.3333, 0.4087], ["C", 0.3333, 0.6667, 0.4087], ["C", 0.3333, 0.1667, 0.4087], ["C", 0.5, 0.5, 0.4087], ["C", 0.6667, 0.8333, 0.4087], ["C", 0.5, 1.0, 0.4087], ["C", 0.6667, 0.3333, 0.4087], ["C", 0.8333, 0.6667, 0.4087], ["C", 0.8333, 0.1667, 0.4087], ["Si", 1.0, 0.5, 0.3685], ["Si", 0.1667, 0.8333, 0.3685], ["Si", 0.0, 0.0, 0.3685], ["Si", 0.1667, 0.3333, 0.3685], ["Si", 0.3333, 0.6667, 0.3685], ["Si", 0.3333, 0.1667, 0.3685], ["Si", 0.5, 0.5, 0.3685], ["Si", 0.6667, 0.8333, 0.3685], ["Si", 0.5, 1.0, 0.3685], ["Si", 0.6667, 0.3333, 0.3685], ["Si", 0.8333, 0.6667, 0.3685], ["Si", 0.8333, 0.1667, 0.3685], ["C", 0.1667, 0.6667, 0.3551], ["C", 0.3333, 0.0, 0.3551], ["C", 0.1667, 0.1667, 0.3551], ["C", 0.3333, 0.5, 0.3551], ["C", 0.5, 0.8333, 0.3551], ["C", 0.5, 0.3333, 0.3551], ["C", 0.6667, 0.6667, 0.3551], ["C", 0.8333, 0.0, 0.3551], ["C", 0.6667, 0.1667, 0.3551], ["C", 0.8333, 0.5, 0.3551], ["C", 0.0, 0.8333, 0.3551], ["C", 0.0, 0.3333, 0.3551], ["H", 0.1667, 0.6667, 0.3323], ["H", 0.3333, 0.0, 0.3323], ["H", 0.1667, 0.1667, 0.3323], ["H", 0.3333, 0.5, 0.3323], ["H", 0.5, 0.8333, 0.3323], ["H", 0.5, 0.3333, 0.3323], ["H", 0.6667, 0.6667, 0.3323], ["H", 0.8333, 0.0, 0.3323], ["H", 0.6667, 0.1667, 0.3323], ["H", 0.8333, 0.5, 0.3323], ["H", 0.0, 0.8333, 0.3323], ["H", 0.0, 0.3333, 0.3323], ["Si", 0.0021, 0.5073, 0.9996], ["Si", 0.1664, 0.8349, 0.0005], ["Si", 0.9977, 0.0029, 0.0003], ["Si", 0.1698, 0.3371, 0.9989], ["Si", 0.3347, 0.669, 0.998], ["Si", 0.3306, 0.1647, 0.9994], ["Si", 0.4995, 0.499, 0.9998], ["Si", 0.665, 0.8384, 0.9977], ["Si", 0.4974, 0.9993, 0.0007], ["Si", 0.6687, 0.3294, 0.0012], ["Si", 0.8341, 0.6652, 0.9985], ["Si", 0.8327, 0.1673, 0.0004], ["C", 0.1686, 0.6702, 0.0134], ["C", 0.3312, 0.0007, 0.0134], ["C", 0.1662, 0.1687, 0.0132], ["C", 0.3346, 0.5011, 0.0127], ["C", 0.4994, 0.8331, 0.0133], ["C", 0.4991, 0.3311, 0.013], ["C", 0.6682, 0.6692, 0.011], ["C", 0.8324, 0.0007, 0.0135], ["C", 0.6669, 0.165, 0.0143], ["C", 0.8336, 0.5017, 0.0136], ["C", 0.9974, 0.8334, 0.0125], ["C", 0.0015, 0.3369, 0.012], ["Si", 0.1675, 0.6676, 0.0533], ["Si", 0.3329, 1.0, 0.0536], ["Si", 0.1668, 0.1675, 0.0534], ["Si", 0.3336, 0.5002, 0.053], ["Si", 0.4998, 0.8328, 0.0531], ["Si", 0.4993, 0.3326, 0.0534], ["Si", 0.6672, 0.6675, 0.0526], ["Si", 0.8328, 0.9998, 0.0534], ["Si", 0.6669, 0.1662, 0.0539], ["Si", 0.8337, 0.5008, 0.0536], ["Si", 0.9989, 0.8327, 0.0533], ["Si", 0.0005, 0.3342, 0.053], ["C", 0.1667, 0.5, 0.0668], ["C", 0.3333, 0.8333, 0.0668], ["C", 0.1667, 1.0, 0.0668], ["C", 0.3333, 0.3333, 0.0668], ["C", 0.5, 0.6667, 0.0668], ["C", 0.5, 0.1667, 0.0668], ["C", 0.6667, 0.5, 0.0668], ["C", 0.8333, 0.8333, 0.0668], ["C", 0.6667, 1.0, 0.0668], ["C", 0.8333, 0.3333, 0.0668], ["C", 0.0, 0.6667, 0.0668], ["C", 0.0, 0.1667, 0.0668], ["Si", 0.1667, 0.5, 0.1071], ["Si", 0.3333, 0.8333, 0.1071], ["Si", 0.1667, 1.0, 0.1071], ["Si", 0.3333, 0.3333, 0.1071], ["Si", 0.5, 0.6667, 0.1071], ["Si", 0.5, 0.1667, 0.1071], ["Si", 0.6667, 0.5, 0.1071], ["Si", 0.8333, 0.8333, 0.1071], ["Si", 0.6667, 1.0, 0.1071], ["Si", 0.8333, 0.3333, 0.1071], ["Si", 0.0, 0.6667, 0.1071], ["Si", 0.0, 0.1667, 0.1071], ["C", 0.1667, 0.6667, 0.1205], ["C", 0.3333, 0.0, 0.1205], ["C", 0.1667, 0.1667, 0.1205], ["C", 0.3333, 0.5, 0.1205], ["C", 0.5, 0.8333, 0.1205], ["C", 0.5, 0.3333, 0.1205], ["C", 0.6667, 0.6667, 0.1205], ["C", 0.8333, 0.0, 0.1205], ["C", 0.6667, 0.1667, 0.1205], ["C", 0.8333, 0.5, 0.1205], ["C", 0.0, 0.8333, 0.1205], ["C", 0.0, 0.3333, 0.1205], ["Si", 0.1667, 0.6667, 0.1606], ["Si", 0.3333, 0.0, 0.1606], ["Si", 0.1667, 0.1667, 0.1606], ["Si", 0.3333, 0.5, 0.1606], ["Si", 0.5, 0.8333, 0.1606], ["Si", 0.5, 0.3333, 0.1606], ["Si", 0.6667, 0.6667, 0.1606], ["Si", 0.8333, 0.0, 0.1606], ["Si", 0.6667, 0.1667, 0.1606], ["Si", 0.8333, 0.5, 0.1606], ["Si", 0.0, 0.8333, 0.1606], ["Si", 0.0, 0.3333, 0.1606], ["C", 1.0, 0.5, 0.1739], ["C", 0.1667, 0.8333, 0.1739], ["C", 0.0, 0.0, 0.1739], ["C", 0.1667, 0.3333, 0.1739], ["C", 0.3333, 0.6667, 0.1739], ["C", 0.3333, 0.1667, 0.1739], ["C", 0.5, 0.5, 0.1739], ["C", 0.6667, 0.8333, 0.1739], ["C", 0.5, 1.0, 0.1739], ["C", 0.6667, 0.3333, 0.1739], ["C", 0.8333, 0.6667, 0.1739], ["C", 0.8333, 0.1667, 0.1739], ["Si", 1.0, 0.5, 0.2141], ["Si", 0.1667, 0.8333, 0.2141], ["Si", 0.0, 0.0, 0.2141], ["Si", 0.1667, 0.3333, 0.2141], ["Si", 0.3333, 0.6667, 0.2141], ["Si", 0.3333, 0.1667, 0.2141], ["Si", 0.5, 0.5, 0.2141], ["Si", 0.6667, 0.8333, 0.2141], ["Si", 0.5, 1.0, 0.2141], ["Si", 0.6667, 0.3333, 0.2141], ["Si", 0.8333, 0.6667, 0.2141], ["Si", 0.8333, 0.1667, 0.2141], ["C", 0.1667, 0.6667, 0.2275], ["C", 0.3333, 0.0, 0.2275], ["C", 0.1667, 0.1667, 0.2275], ["C", 0.3333, 0.5, 0.2275], ["C", 0.5, 0.8333, 0.2275], ["C", 0.5, 0.3333, 0.2275], ["C", 0.6667, 0.6667, 0.2275], ["C", 0.8333, 0.0, 0.2275], ["C", 0.6667, 0.1667, 0.2275], ["C", 0.8333, 0.5, 0.2275], ["C", 0.0, 0.8333, 0.2275], ["C", 0.0, 0.3333, 0.2275], ["H", 0.1667, 0.6667, 0.2503], ["H", 0.3333, 0.0, 0.2503], ["H", 0.1667, 0.1667, 0.2503], ["H", 0.3333, 0.5, 0.2503], ["H", 0.5, 0.8333, 0.2503], ["H", 0.5, 0.3333, 0.2503], ["H", 0.6667, 0.6667, 0.2503], ["H", 0.8333, 0.0, 0.2503], ["H", 0.6667, 0.1667, 0.2503], ["H", 0.8333, 0.5, 0.2503], ["H", 0.0, 0.8333, 0.2503], ["H", 0.0, 0.3333, 0.2503], ["O", 0.0116, 0.1646, 0.6627], ["O", 0.976, 0.3608, 0.8142], ["O", 0.3769, 0.9817, 0.6722], ["O", 0.3267, 0.6601, 0.9642], ["Al", 0.6515, 0.0112, 0.9501], ["O", 0.4614, 0.5132, 0.7107], ["O", 0.0144, 0.0886, 0.8752], ["O", 0.1929, 0.2854, 0.7143], ["O", 0.6781, 0.5271, 0.6592], ["O", 0.1196, 0.1932, 0.8097], ["O", 0.6788, 0.3345, 0.9667], ["Al", 0.5673, 0.2344, 0.8421], ["Al", 0.6292, 0.2295, 0.9132], ["O", 0.0286, 0.3269, 0.9115], ["Al", 0.872, 0.4077, 0.6905], ["O", 0.6982, 0.0366, 0.6597], ["Al", 0.2674, 0.9737, 0.8298], ["Al", 0.6943, 0.1686, 0.6375], ["O", 0.4225, 0.6674, 0.8635], ["Al", 0.3912, 0.7414, 0.8349], ["O", 0.1042, 0.9657, 0.694], ["Al", 0.7017, 0.7014, 0.6406], ["Mg", 0.5006, 0.3423, 0.645], ["O", 0.3861, 0.1642, 0.8253], ["Al", 0.3991, 0.497, 0.8703], ["O", 0.6692, 0.1245, 0.7247], ["O", 0.9715, 0.6156, 0.8088], ["O", 0.9579, 0.4991, 0.7565], ["O", 0.8854, 0.7217, 0.7628], ["O", 0.3688, 0.3298, 0.7778], ["O", 0.7668, 0.3178, 0.6611], ["O", 0.5081, 0.5126, 0.6165], ["O", 0.6559, 0.088, 0.9177], ["O", 0.5293, 0.8263, 0.8074], ["O", 0.0055, 0.0135, 0.965], ["O", 0.3292, 0.1623, 0.6212], ["O", 0.6629, 0.6298, 0.7987], ["Al", 0.0279, 0.6913, 0.9424], ["Al", 0.0907, 0.9871, 0.8906], ["Mg", 0.6329, 0.5628, 0.8365], ["O", 0.1913, 0.9011, 0.7932], ["Al", 0.0209, 0.2036, 0.6992], ["O", 0.7047, 0.8431, 0.6164], ["O", 0.3469, 0.0295, 0.7335], ["Al", 0.9698, 0.4496, 0.8979], ["O", 0.1364, 0.9516, 0.8547], ["O", 0.5634, 0.3649, 0.9227], ["O", 0.8858, 0.1761, 0.7629], ["O", 0.1835, 0.3523, 0.6142], ["Al", 0.341, 0.9913, 0.6363], ["Al", 0.6386, 0.4253, 0.8876], ["O", 0.1721, 0.3392, 0.9633], ["O", 0.402, 0.2281, 0.6856], ["O", 0.5102, 0.486, 0.9648], ["O", 0.8248, 0.1548, 0.9653], ["Mg", 0.0137, 0.03, 0.8363], ["Al", 0.8177, 0.535, 0.7515], ["Al", 0.325, 0.928, 0.7648], ["Al", 0.6616, 0.4749, 0.9523], ["Al", 0.9683, 0.3493, 0.7459], ["Al", 0.1532, 0.2141, 0.6375], ["Al", 0.5785, 0.6933, 0.6999], ["O", 0.0806, 0.6093, 0.9158], ["O", 0.4977, 0.0454, 0.779], ["O", 0.4245, 0.4301, 0.8343], ["Al", 0.5463, 0.0016, 0.8115], ["O", 0.1315, 0.4031, 0.7658], ["O", 0.8332, 0.642, 0.9612], ["O", 0.8914, 0.0333, 0.7135], ["O", 0.781, 0.4666, 0.7152], ["O", 0.1954, 0.8569, 0.6182], ["Al", 0.7419, 0.013, 0.7362], ["O", 0.825, 0.1547, 0.6155], ["O", 0.8392, 0.8632, 0.6598], ["O", 0.3215, 0.4032, 0.9028], ["O", 0.3104, 0.1506, 0.9642], ["O", 0.3422, 0.6549, 0.6182], ["Al", 0.0213, 0.2582, 0.7908], ["Al", 1.0, 0.7776, 0.7951], ["Al", 0.3905, 0.5498, 0.6387], ["O", 0.3224, 0.7605, 0.7633], ["O", 0.9325, 0.5802, 0.6721], ["O", 0.4666, 0.5961, 0.7626], ["Al", 0.9197, 0.903, 0.6942], ["O", 0.9693, 0.3374, 0.7082], ["Al", 0.7874, 0.5888, 0.6896], ["O", 0.8181, 0.6509, 0.6174], ["O", 0.5038, 0.0073, 0.9666], ["O", 0.2346, 0.6053, 0.8188], ["O", 0.6667, 0.8634, 0.9634], ["Al", 0.4931, 0.7654, 0.7706], ["O", 0.7073, 0.4236, 0.839], ["O", 0.5378, 0.6711, 0.6618], ["O", 0.6649, 0.3328, 0.6172], ["O", 0.6638, 0.1583, 0.8281], ["O", 0.6414, 0.4125, 0.7628], ["O", 0.5866, 0.8486, 0.7141], ["Mg", 0.9956, 0.1812, 0.9446], ["Mg", 0.3535, 0.3268, 0.9383], ["Al", 0.2917, 0.0429, 0.6984], ["O", 0.5981, 0.5528, 0.8765], ["Al", 0.7778, 0.7921, 0.7816], ["O", 0.9672, 0.4946, 0.6171], ["Al", 0.1208, 0.4603, 0.8405], ["O", 0.3122, 0.3759, 0.6574], ["O", 0.1885, 0.372, 0.859], ["Al", 0.3487, 0.3535, 0.6934], ["Mg", 0.3018, 0.4196, 0.7471], ["O", 0.1506, 0.8438, 0.965], ["O", 0.9907, 0.4805, 0.8605], ["Mg", 0.5605, 0.9897, 0.6913], ["O", 0.5117, 0.0399, 0.6183], ["Al", 0.5383, 0.4892, 0.7769], ["Al", 0.1382, 0.2703, 0.8914], ["Mg", 0.1707, 0.5162, 0.9424], ["Al", 0.8822, 0.4552, 0.8293], ["O", 0.918, 0.8796, 0.8068], ["Al", 0.8307, 0.4979, 0.6384], ["O", 0.5432, 0.2323, 0.8788], ["O", 0.0599, 0.8623, 0.9185], ["Mg", 0.1381, 0.5885, 0.7827], ["O", 0.7688, 0.7253, 0.7059], ["O", 0.7875, 0.4037, 0.9018], ["O", 0.0126, 0.5333, 0.9652], ["O", 0.1651, 0.1348, 0.9179], ["Al", 0.3152, 0.281, 0.8132], ["O", 0.6951, 0.8774, 0.764], ["Al", 0.8382, 0.0141, 0.6417], ["O", 0.387, 0.9097, 0.8352], ["Al", 0.1478, 0.0024, 0.9468], ["Mg", 0.5604, 0.1945, 0.7481], ["O", 0.0131, 0.049, 0.6175]]}, "structure_after_r2scan": {"lattice_angstrom": [[9.228, 5.328, 0.0], [-9.228, 5.328, 0.0], [0.0, 0.0, 47.038]], "sites_fractional": [["Si", 0.9943, 0.4979, 0.5838], ["Si", 0.1685, 0.8329, 0.5841], ["Si", 0.0017, 0.0056, 0.5827], ["Si", 0.169, 0.338, 0.5805], ["Si", 0.3326, 0.6643, 0.5843], ["Si", 0.3312, 0.1647, 0.5834], ["Si", 0.5006, 0.5021, 0.581], ["Si", 0.6719, 0.8343, 0.5822], ["Si", 0.5029, 0.0051, 0.5826], ["Si", 0.6663, 0.3351, 0.5816], ["Si", 0.8316, 0.6643, 0.5826], ["Si", 0.8346, 0.1655, 0.5812], ["C", 0.1657, 0.6652, 0.5708], ["C", 0.3344, 0.0011, 0.5697], ["C", 0.169, 0.1682, 0.5691], ["C", 0.3356, 0.503, 0.5681], ["C", 0.5014, 0.8355, 0.5713], ["C", 0.4972, 0.3318, 0.5698], ["C", 0.6674, 0.667, 0.5686], ["C", 0.835, 0.0005, 0.5683], ["C", 0.6682, 0.1687, 0.569], ["C", 0.8318, 0.5003, 0.5684], ["C", 0.0007, 0.8349, 0.5712], ["C", 0.9997, 0.3342, 0.5692], ["Si", 0.1663, 0.666, 0.53], ["Si", 0.3334, 0.0002, 0.5293], ["Si", 0.1674, 0.1665, 0.5289], ["Si", 0.3338, 0.501, 0.5286], ["Si", 0.4999, 0.8335, 0.5298], ["Si", 0.4989, 0.3326, 0.5291], ["Si", 0.6669, 0.6667, 0.5288], ["Si", 0.8337, 0.9998, 0.5287], ["Si", 0.6669, 0.1669, 0.5288], ["Si", 0.8331, 0.5001, 0.5289], ["Si", 1.0, 0.8333, 0.5298], ["Si", 0.9997, 0.3338, 0.5291], ["C", 0.1667, 0.5, 0.5158], ["C", 0.3333, 0.8333, 0.5158], ["C", 0.1667, 1.0, 0.5158], ["C", 0.3333, 0.3333, 0.5158], ["C", 0.5, 0.6667, 0.5158], ["C", 0.5, 0.1667, 0.5158], ["C", 0.6667, 0.5, 0.5158], ["C", 0.8333, 0.8333, 0.5158], ["C", 0.6667, 1.0, 0.5158], ["C", 0.8333, 0.3333, 0.5158], ["C", 0.0, 0.6667, 0.5158], ["C", 0.0, 0.1667, 0.5158], ["Si", 0.1667, 0.5, 0.4755], ["Si", 0.3333, 0.8333, 0.4755], ["Si", 0.1667, 1.0, 0.4755], ["Si", 0.3333, 0.3333, 0.4755], ["Si", 0.5, 0.6667, 0.4755], ["Si", 0.5, 0.1667, 0.4755], ["Si", 0.6667, 0.5, 0.4755], ["Si", 0.8333, 0.8333, 0.4755], ["Si", 0.6667, 1.0, 0.4755], ["Si", 0.8333, 0.3333, 0.4755], ["Si", 0.0, 0.6667, 0.4755], ["Si", 0.0, 0.1667, 0.4755], ["C", 0.1667, 0.6667, 0.4621], ["C", 0.3333, 0.0, 0.4621], ["C", 0.1667, 0.1667, 0.4621], ["C", 0.3333, 0.5, 0.4621], ["C", 0.5, 0.8333, 0.4621], ["C", 0.5, 0.3333, 0.4621], ["C", 0.6667, 0.6667, 0.4621], ["C", 0.8333, 0.0, 0.4621], ["C", 0.6667, 0.1667, 0.4621], ["C", 0.8333, 0.5, 0.4621], ["C", 0.0, 0.8333, 0.4621], ["C", 0.0, 0.3333, 0.4621], ["Si", 0.1667, 0.6667, 0.422], ["Si", 0.3333, 0.0, 0.422], ["Si", 0.1667, 0.1667, 0.422], ["Si", 0.3333, 0.5, 0.422], ["Si", 0.5, 0.8333, 0.422], ["Si", 0.5, 0.3333, 0.422], ["Si", 0.6667, 0.6667, 0.422], ["Si", 0.8333, 0.0, 0.422], ["Si", 0.6667, 0.1667, 0.422], ["Si", 0.8333, 0.5, 0.422], ["Si", 0.0, 0.8333, 0.422], ["Si", 0.0, 0.3333, 0.422], ["C", 1.0, 0.5, 0.4087], ["C", 0.1667, 0.8333, 0.4087], ["C", 0.0, 0.0, 0.4087], ["C", 0.1667, 0.3333, 0.4087], ["C", 0.3333, 0.6667, 0.4087], ["C", 0.3333, 0.1667, 0.4087], ["C", 0.5, 0.5, 0.4087], ["C", 0.6667, 0.8333, 0.4087], ["C", 0.5, 1.0, 0.4087], ["C", 0.6667, 0.3333, 0.4087], ["C", 0.8333, 0.6667, 0.4087], ["C", 0.8333, 0.1667, 0.4087], ["Si", 1.0, 0.5, 0.3685], ["Si", 0.1667, 0.8333, 0.3685], ["Si", 0.0, 0.0, 0.3685], ["Si", 0.1667, 0.3333, 0.3685], ["Si", 0.3333, 0.6667, 0.3685], ["Si", 0.3333, 0.1667, 0.3685], ["Si", 0.5, 0.5, 0.3685], ["Si", 0.6667, 0.8333, 0.3685], ["Si", 0.5, 1.0, 0.3685], ["Si", 0.6667, 0.3333, 0.3685], ["Si", 0.8333, 0.6667, 0.3685], ["Si", 0.8333, 0.1667, 0.3685], ["C", 0.1667, 0.6667, 0.3551], ["C", 0.3333, 0.0, 0.3551], ["C", 0.1667, 0.1667, 0.3551], ["C", 0.3333, 0.5, 0.3551], ["C", 0.5, 0.8333, 0.3551], ["C", 0.5, 0.3333, 0.3551], ["C", 0.6667, 0.6667, 0.3551], ["C", 0.8333, 0.0, 0.3551], ["C", 0.6667, 0.1667, 0.3551], ["C", 0.8333, 0.5, 0.3551], ["C", 0.0, 0.8333, 0.3551], ["C", 0.0, 0.3333, 0.3551], ["H", 0.1667, 0.6667, 0.3323], ["H", 0.3333, 0.0, 0.3323], ["H", 0.1667, 0.1667, 0.3323], ["H", 0.3333, 0.5, 0.3323], ["H", 0.5, 0.8333, 0.3323], ["H", 0.5, 0.3333, 0.3323], ["H", 0.6667, 0.6667, 0.3323], ["H", 0.8333, 0.0, 0.3323], ["H", 0.6667, 0.1667, 0.3323], ["H", 0.8333, 0.5, 0.3323], ["H", 0.0, 0.8333, 0.3323], ["H", 0.0, 0.3333, 0.3323], ["Si", 0.0008, 0.5044, 0.0002], ["Si", 0.1655, 0.8316, 0.0009], ["Si", 0.9971, 0.0, 0.0005], ["Si", 0.1685, 0.3342, 0.9992], ["Si", 0.3334, 0.6665, 0.9984], ["Si", 0.3293, 0.1615, 0.9997], ["Si", 0.4984, 0.4963, 0.9999], ["Si", 0.6639, 0.8353, 0.9983], ["Si", 0.4968, 0.9973, 0.0009], ["Si", 0.668, 0.3273, 0.0017], ["Si", 0.8326, 0.6621, 0.9988], ["Si", 0.8309, 0.1645, 0.0008], ["C", 0.1677, 0.6677, 0.0137], ["C", 0.3305, 0.998, 0.0135], ["C", 0.1654, 0.1664, 0.0133], ["C", 0.334, 0.4989, 0.0127], ["C", 0.4983, 0.831, 0.0135], ["C", 0.4981, 0.3288, 0.0131], ["C", 0.6669, 0.6666, 0.0111], ["C", 0.832, 0.9984, 0.0136], ["C", 0.6658, 0.163, 0.0146], ["C", 0.8327, 0.4994, 0.0139], ["C", 0.9966, 0.831, 0.0126], ["C", 0.0001, 0.3343, 0.0121], ["Si", 0.1674, 0.6673, 0.0534], ["Si", 0.3328, 0.9994, 0.0536], ["Si", 0.1666, 0.1671, 0.0534], ["Si", 0.3335, 0.4997, 0.053], ["Si", 0.4995, 0.8325, 0.0532], ["Si", 0.4989, 0.332, 0.0533], ["Si", 0.6669, 0.667, 0.0527], ["Si", 0.8328, 0.9994, 0.0534], ["Si", 0.6667, 0.1658, 0.054], ["Si", 0.8335, 0.5004, 0.0537], ["Si", 0.9985, 0.8322, 0.0533], ["Si", 0.0001, 0.3336, 0.053], ["C", 0.1667, 0.5, 0.0668], ["C", 0.3333, 0.8333, 0.0668], ["C", 0.1667, 1.0, 0.0668], ["C", 0.3333, 0.3333, 0.0668], ["C", 0.5, 0.6667, 0.0668], ["C", 0.5, 0.1667, 0.0668], ["C", 0.6667, 0.5, 0.0668], ["C", 0.8333, 0.8333, 0.0668], ["C", 0.6667, 1.0, 0.0668], ["C", 0.8333, 0.3333, 0.0668], ["C", 0.0, 0.6667, 0.0668], ["C", 0.0, 0.1667, 0.0668], ["Si", 0.1667, 0.5, 0.1071], ["Si", 0.3333, 0.8333, 0.1071], ["Si", 0.1667, 1.0, 0.1071], ["Si", 0.3333, 0.3333, 0.1071], ["Si", 0.5, 0.6667, 0.1071], ["Si", 0.5, 0.1667, 0.1071], ["Si", 0.6667, 0.5, 0.1071], ["Si", 0.8333, 0.8333, 0.1071], ["Si", 0.6667, 1.0, 0.1071], ["Si", 0.8333, 0.3333, 0.1071], ["Si", 0.0, 0.6667, 0.1071], ["Si", 0.0, 0.1667, 0.1071], ["C", 0.1667, 0.6667, 0.1205], ["C", 0.3333, 0.0, 0.1205], ["C", 0.1667, 0.1667, 0.1205], ["C", 0.3333, 0.5, 0.1205], ["C", 0.5, 0.8333, 0.1205], ["C", 0.5, 0.3333, 0.1205], ["C", 0.6667, 0.6667, 0.1205], ["C", 0.8333, 0.0, 0.1205], ["C", 0.6667, 0.1667, 0.1205], ["C", 0.8333, 0.5, 0.1205], ["C", 0.0, 0.8333, 0.1205], ["C", 0.0, 0.3333, 0.1205], ["Si", 0.1667, 0.6667, 0.1606], ["Si", 0.3333, 0.0, 0.1606], ["Si", 0.1667, 0.1667, 0.1606], ["Si", 0.3333, 0.5, 0.1606], ["Si", 0.5, 0.8333, 0.1606], ["Si", 0.5, 0.3333, 0.1606], ["Si", 0.6667, 0.6667, 0.1606], ["Si", 0.8333, 0.0, 0.1606], ["Si", 0.6667, 0.1667, 0.1606], ["Si", 0.8333, 0.5, 0.1606], ["Si", 0.0, 0.8333, 0.1606], ["Si", 0.0, 0.3333, 0.1606], ["C", 1.0, 0.5, 0.1739], ["C", 0.1667, 0.8333, 0.1739], ["C", 0.0, 0.0, 0.1739], ["C", 0.1667, 0.3333, 0.1739], ["C", 0.3333, 0.6667, 0.1739], ["C", 0.3333, 0.1667, 0.1739], ["C", 0.5, 0.5, 0.1739], ["C", 0.6667, 0.8333, 0.1739], ["C", 0.5, 1.0, 0.1739], ["C", 0.6667, 0.3333, 0.1739], ["C", 0.8333, 0.6667, 0.1739], ["C", 0.8333, 0.1667, 0.1739], ["Si", 1.0, 0.5, 0.2141], ["Si", 0.1667, 0.8333, 0.2141], ["Si", 0.0, 0.0, 0.2141], ["Si", 0.1667, 0.3333, 0.2141], ["Si", 0.3333, 0.6667, 0.2141], ["Si", 0.3333, 0.1667, 0.2141], ["Si", 0.5, 0.5, 0.2141], ["Si", 0.6667, 0.8333, 0.2141], ["Si", 0.5, 1.0, 0.2141], ["Si", 0.6667, 0.3333, 0.2141], ["Si", 0.8333, 0.6667, 0.2141], ["Si", 0.8333, 0.1667, 0.2141], ["C", 0.1667, 0.6667, 0.2275], ["C", 0.3333, 0.0, 0.2275], ["C", 0.1667, 0.1667, 0.2275], ["C", 0.3333, 0.5, 0.2275], ["C", 0.5, 0.8333, 0.2275], ["C", 0.5, 0.3333, 0.2275], ["C", 0.6667, 0.6667, 0.2275], ["C", 0.8333, 0.0, 0.2275], ["C", 0.6667, 0.1667, 0.2275], ["C", 0.8333, 0.5, 0.2275], ["C", 0.0, 0.8333, 0.2275], ["C", 0.0, 0.3333, 0.2275], ["H", 0.1667, 0.6667, 0.2503], ["H", 0.3333, 0.0, 0.2503], ["H", 0.1667, 0.1667, 0.2503], ["H", 0.3333, 0.5, 0.2503], ["H", 0.5, 0.8333, 0.2503], ["H", 0.5, 0.3333, 0.2503], ["H", 0.6667, 0.6667, 0.2503], ["H", 0.8333, 0.0, 0.2503], ["H", 0.6667, 0.1667, 0.2503], ["H", 0.8333, 0.5, 0.2503], ["H", 0.0, 0.8333, 0.2503], ["H", 0.0, 0.3333, 0.2503], ["O", 0.0064, 0.1494, 0.6625], ["O", 0.9633, 0.3323, 0.8143], ["O", 0.3692, 0.9622, 0.6721], ["O", 0.3243, 0.6568, 0.9647], ["Al", 0.649, 0.0036, 0.9505], ["O", 0.4542, 0.4919, 0.7108], ["O", 0.008, 0.0685, 0.8756], ["O", 0.1829, 0.2668, 0.7139], ["O", 0.6695, 0.513, 0.659], ["O", 0.1091, 0.1685, 0.8097], ["O", 0.6793, 0.3321, 0.9673], ["Al", 0.5569, 0.2107, 0.8425], ["Al", 0.6255, 0.2157, 0.9132], ["O", 0.0255, 0.3123, 0.9113], ["Al", 0.8586, 0.385, 0.69], ["O", 0.6928, 0.0158, 0.6602], ["Al", 0.2547, 0.9472, 0.8299], ["Al", 0.6862, 0.1459, 0.6385], ["O", 0.4139, 0.6451, 0.8631], ["Al", 0.3795, 0.7142, 0.8341], ["O", 0.0935, 0.9413, 0.6947], ["Al", 0.6896, 0.6856, 0.6402], ["Mg", 0.4948, 0.3326, 0.6438], ["O", 0.3744, 0.1378, 0.826], ["Al", 0.3928, 0.4758, 0.8696], ["O", 0.6588, 0.1009, 0.7251], ["O", 0.966, 0.5939, 0.8091], ["O", 0.944, 0.4729, 0.757], ["O", 0.875, 0.6968, 0.7631], ["O", 0.3573, 0.3055, 0.7777], ["O", 0.7491, 0.2945, 0.6614], ["O", 0.5056, 0.5088, 0.6165], ["O", 0.653, 0.0752, 0.9175], ["O", 0.5173, 0.8019, 0.8068], ["O", 0.0052, 0.0095, 0.9652], ["O", 0.3235, 0.1542, 0.621], ["O", 0.6506, 0.6057, 0.7982], ["Al", 0.0251, 0.6829, 0.9426], ["Al", 0.084, 0.9682, 0.8908], ["Mg", 0.6259, 0.5372, 0.8356], ["O", 0.1801, 0.8781, 0.7931], ["Al", 0.0106, 0.184, 0.6988], ["O", 0.7009, 0.8343, 0.6166], ["O", 0.3365, 0.007, 0.7334], ["Al", 0.9656, 0.4345, 0.8977], ["O", 0.1257, 0.9267, 0.8551], ["O", 0.5608, 0.3536, 0.9232], ["O", 0.875, 0.1509, 0.7627], ["O", 0.1841, 0.3477, 0.6148], ["Al", 0.3356, 0.9808, 0.6365], ["Al", 0.6313, 0.409, 0.888], ["O", 0.1695, 0.3342, 0.9636], ["O", 0.3894, 0.2056, 0.6858], ["O", 0.5088, 0.4807, 0.9649], ["O", 0.8213, 0.15, 0.9657], ["Mg", 0.0023, 0.0056, 0.8368], ["Al", 0.8056, 0.5106, 0.7513], ["Al", 0.3137, 0.905, 0.7645], ["Al", 0.6595, 0.469, 0.9523], ["Al", 0.9545, 0.3243, 0.7457], ["Al", 0.1485, 0.2035, 0.6372], ["Al", 0.5682, 0.6719, 0.6997], ["O", 0.0729, 0.5947, 0.9159], ["O", 0.4851, 0.0222, 0.7792], ["O", 0.4172, 0.404, 0.8343], ["Al", 0.5313, 0.9751, 0.8115], ["O", 0.1186, 0.3783, 0.7656], ["O", 0.8298, 0.6359, 0.9615], ["O", 0.8825, 0.0131, 0.7132], ["O", 0.7705, 0.4455, 0.715], ["O", 0.1905, 0.849, 0.6182], ["Al", 0.7323, 0.9898, 0.7361], ["O", 0.8193, 0.1438, 0.616], ["O", 0.8312, 0.8454, 0.6598], ["O", 0.3185, 0.3851, 0.9024], ["O", 0.3068, 0.1439, 0.9645], ["O", 0.3374, 0.6479, 0.6185], ["Al", 0.0109, 0.2326, 0.7904], ["Al", 0.9893, 0.7533, 0.795], ["Al", 0.3785, 0.5346, 0.6382], ["O", 0.3111, 0.7376, 0.7632], ["O", 0.9203, 0.5575, 0.672], ["O", 0.4525, 0.5716, 0.7627], ["Al", 0.9103, 0.882, 0.6941], ["O", 0.9572, 0.3162, 0.7079], ["Al", 0.777, 0.5686, 0.6895], ["O", 0.8125, 0.6424, 0.6175], ["O", 0.5037, 0.0046, 0.9668], ["O", 0.2248, 0.5753, 0.8181], ["O", 0.665, 0.8578, 0.964], ["Al", 0.4823, 0.7424, 0.77], ["O", 0.6993, 0.3975, 0.8378], ["O", 0.5268, 0.6547, 0.6619], ["O", 0.6607, 0.3329, 0.6169], ["O", 0.6472, 0.1267, 0.8295], ["O", 0.6294, 0.3883, 0.7627], ["O", 0.5753, 0.8255, 0.7146], ["Mg", 0.9921, 0.1753, 0.9454], ["Mg", 0.3522, 0.3178, 0.9387], ["Al", 0.2814, 0.0208, 0.6983], ["O", 0.5957, 0.5369, 0.8756], ["Al", 0.7677, 0.7685, 0.7816], ["O", 0.9624, 0.4852, 0.6174], ["Al", 0.1104, 0.4324, 0.84], ["O", 0.3081, 0.3615, 0.6574], ["O", 0.182, 0.3493, 0.8589], ["Al", 0.34, 0.3337, 0.6933], ["Mg", 0.2892, 0.3956, 0.747], ["O", 0.1484, 0.837, 0.9654], ["O", 0.9847, 0.4592, 0.8601], ["Mg", 0.5523, 0.9674, 0.6913], ["O", 0.5078, 0.0335, 0.6187], ["Al", 0.5259, 0.4652, 0.7762], ["Al", 0.1338, 0.251, 0.8915], ["Mg", 0.169, 0.5117, 0.9431], ["Al", 0.8752, 0.4324, 0.829], ["O", 0.9061, 0.8525, 0.8075], ["Al", 0.8214, 0.4852, 0.6377], ["O", 0.5353, 0.2164, 0.8793], ["O", 0.0513, 0.8462, 0.9192], ["Mg", 0.1283, 0.5648, 0.7823], ["O", 0.7596, 0.7055, 0.706], ["O", 0.7823, 0.3877, 0.9012], ["O", 0.0117, 0.5297, 0.9658], ["O", 0.1663, 0.1183, 0.9172], ["Al", 0.3053, 0.2555, 0.8131], ["O", 0.6859, 0.8545, 0.764], ["Al", 0.8342, 0.9974, 0.6413], ["O", 0.3711, 0.8797, 0.8348], ["Al", 0.1448, 0.993, 0.9471], ["Mg", 0.5485, 0.1699, 0.7479], ["O", 0.0087, 0.0403, 0.6173]]}, "definitions": "The barrier for holes is the channel's valence edge less the insulator's, and that for electrons is the insulator's conduction edge less the channel's. By our own rule, the glass's valence edge passes over one filled level for every 20 anions, which in oxides usually puts it 0.2 to 0.7 eV under the highest, and with nitrogen can put it further. Its conduction edge passes over up to as many empty levels that are spread over fewer than ten atoms.", "run_times": ["r²SCAN and HSE06 on the channel's crystal (8 atoms): 8 s on 16 vCPUs (Intel Xeon).", "melt, quench and vibrations of the glass with PET-MAD, 6 runs (120 atoms): 1,024 to 1,135 s each on 4 vCPUs (Intel Xeon).", "r²SCAN relaxation of the glass in the DFT code, 6 runs (120 atoms): 125 to 513 s each on 16 vCPUs (AMD EPYC, Intel Xeon).", "levels of the glass in the DFT code, once with HSE06 and twice with dielectric-dependent PBE0, 6 runs (120 atoms): 179 to 343 s each on 16 vCPUs (AMD EPYC, Intel Xeon).", "melt and quench of the insulator on the channel with PET-MAD, 10 runs (300 atoms): 950 to 1,777 s each on 16 vCPUs (AMD EPYC, Intel Xeon).", "r²SCAN relaxation of the stack in the DFT code, 10 runs (396 atoms): 153 to 339 s each on 16 vCPUs (Intel Xeon)."]}